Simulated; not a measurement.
{"formula": "Ni2RhTe6", "space_group": "P-31m", "property": "plasma frequency and Fermi velocity", "method": {"name": "r²SCAN+rVV10", "program": "The DFT code and BoltzTraP2 26.3.1", "known_error": "In our tests on 28 metals, its plasma frequencies missed the measured ones by 13% in the median and were mostly too high, most of all in the magnets Fe and FeSn, at 1.7 and 2.6 times the measured."}, "notes": ["BoltzTraP2 interpolated the bands from 880 irreducible k-points. The sums over the Fermi surface are at 300 K, without spin–orbit coupling. The plasma frequency is Drude's, unscreened. All electrons are taken to have one mean free path λ, which isn't calculated. Correlations that make electrons heavier are left out."], "values": {"plasma_frequency_eV": 4.26, "rms_fermi_velocity_1e5_m_per_s": 6.6, "resistivity_times_mean_free_path_1e-16_ohm_m2": 19.5, "lowest_plasma_frequency_eV": 3.56, "highest_plasma_frequency_eV": 4.57, "resistivity_times_mean_free_path_along_best_axis_1e-16_ohm_m2": 17.4, "resistivity_times_mean_free_path_along_worst_axis_1e-16_ohm_m2": 26.1}, "structure": {"cell": {"a": 6.748, "c": 5.298}, "sites": [["Ni", "2c", "1/3", "2/3", 0], ["Rh", "1a", 0, 0, 0], ["Te", "6k", 0.3398, 0, 0.2454]], "relaxed_in": "r²SCAN+rVV10", "starting_structure": "a calculated one from the Alexandria database"}, "ground_state": {"method": "r²SCAN+rVV10", "program": "dft", "energy_above_hull_meV_per_atom": 0, "magnetic_order": "none"}, "notes_on_the_results": {"notes": ["The plasma frequency is 4.57 eV in the ab plane and 3.56 along c, with a root mean square of 4.26. On their own k-mesh, these sums have 0.37 states per eV and atom at the Fermi level.", "The resistivity times λ is 17.4 × 10⁻¹⁶ Ω m² in the ab plane and 26.1 along c, with a harmonic mean of 19.5."]}, "run_times": {"this_property": ["r²SCAN+rVV10 single point with band energies, 7 runs (9 atoms, 288 k-points): from 9 s (bands at 56 k-points) to 25 s (bands at 880 k-points) on 16 vCPUs (AMD EPYC), summing to 2.0 min.", "BoltzTraP2, band interpolation and Boltzmann transport, 4 runs (9 atoms, 6 bands): from 6 s (56 irreducible k-points) to 12 s (880 irreducible k-points) on 4 vCPUs (AMD EPYC), summing to 34 s.", "Together these used 35 vCPU-minutes."]}}